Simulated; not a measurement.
{"formula": "MgMnSe2", "space_group": "Pna2_1", "property": "band gap and magnetic moments under pressure", "method": {"name": "r²SCAN+rVV10, from cells of slightly less and more volume with the shape and atoms relaxed, at 0 K", "program": "dft", "known_error": "In our tests of r²SCAN on nine mostly stiff crystals without moments, the gap's dE/d ln V was on average 1.0 eV from the measured one and its dE/dP 7 meV per GPa, though a soft crystal's error per GPa can be many times that, and those tests say nothing of a magnet's slopes."}, "notes": ["The remaining notes are on the crystal's structure and ground state.", "Without a U, the gap in r²SCAN+rVV10 of a compound with moments on an open d shell can be several times too narrow.", "r²SCAN+rVV10 can choose the wrong magnetic order, or give one to a crystal that really has none."], "structure": {"cell": {"a": 7.206, "b": 8.333, "c": 6.767}, "sites": [["Mg", "4a", 0.0847, 0.1244, 0], ["Mn", "4a", 0.082, 0.6255, -0.001], ["Se", "4a", 0.0801, 0.6227, 0.6258], ["Se", "4a", 0.0864, 0.1274, 0.6199]], "relaxed_in": "r²SCAN+rVV10", "starting_structure": "a guess, made by putting other elements into another crystal's structure, and relaxing or resizing it with learned potentials"}, "values": {"gap_slope_with_pressure_meV_per_GPa": 57.7, "gap_slope_with_log_volume_eV": -3.04, "least_direct_gap_slope_with_log_volume_eV": -3.28, "log_moment_slope_with_log_volume": 0.17, "hydrostatic_bulk_modulus_GPa": 52.7}, "ground_state": {"method": "r²SCAN+rVV10", "program": "dft", "energy_above_hull_meV_per_atom": 28, "band_gap_eV": 2.91, "magnetic_order": "antiferromagnetic"}, "notes_on_the_results": {"notes": ["With 2% less and more volume (steps of 0.02 in ln V), and the shape and atoms relaxed, in the same magnetic order, the pressure changes by +1.10 and −1.01 GPa, which is a bulk modulus of 52.7 GPa. Each 1% of volume changes a by 0.35%, b by 0.33% and c by 0.32%.", "The r²SCAN+rVV10 gap changes by +59 meV when squeezed and by −63 meV when stretched, so dE/d ln V is −3.04 eV and dE/dP is 57.7 meV per GPa.", "The least direct gap changes by +63 meV when squeezed and by −68 meV when stretched, so its dE/d ln V is −3.28 eV and its dE/dP is 62.3 meV per GPa.", "The integral of the spin density's size, which is 1.19 μB per atom, changes by −0.35% when squeezed and by +0.33% when stretched, so d ln m/d ln V is 0.17."]}, "run_times": {"this_property": ["r²SCAN+rVV10 relaxation in a fixed cell, 8 runs (16 atoms, 96 k-points, spin-polarised): from 61 s (2 steps) to 2.0 min (3 steps) on 16 vCPUs (Intel Xeon), summing to 11 min.", "r²SCAN+rVV10 single point with band energies, 3 runs (16 atoms, 96 k-points, bands at 38 k-points, spin-polarised): 55 to 73 s each on 16 vCPUs (Intel Xeon), summing to 3.2 min.", "Together these used 3.7 vCPU-hours."]}}